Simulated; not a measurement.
{"formula": "Pd2BiAs", "space_group": "R-3m", "property": "electric field gradients and quadrupole couplings", "method": {"name": "r²SCAN", "program": "dft", "known_error": "In our tests on 74 crystals, 83 quadrupole couplings of various elements lay typically 10% from the measured ones, and within 25% four times in five, though small ones can be far off."}, "notes": ["The gradients are for atoms at rest. Vzz is the tensor's principal value of largest size. A coupling is the size of eQVzz/h, for the isotope's tabulated quadrupole moment Q (Stone, IAEA, INDC(NDS)-0833, 2021, and for Bi arXiv:2503.19488). The gradients are calculated with harder PAW data than usual, which can change the gradients at elements other than Bi by about a tenth.", "Spin–orbit coupling is left out, which can move the gradients at and beside Bi. In our tests it moved some heavy elements' by next to nothing, and Bi's in Bi₂Se₃ by over half."], "caution": "Some of these results are doubtful; see the notes after them.", "values": {"sites": {"Pd": {"Vzz_1e21_V_per_m2": null}, "Bi": {"Vzz_1e21_V_per_m2": 31.1, "asymmetry": 0.0, "Vzz_axis": "along c", "isotope": "209Bi", "quadrupole_coupling_size_MHz": 318, "highest_NQR_line_MHz": 53.0}, "As": {"Vzz_1e21_V_per_m2": 10.4, "asymmetry": 0.0, "isotope": "75As", "quadrupole_coupling_size_MHz": 77.9, "highest_NQR_line_MHz": 38.9}}}, "structure": {"cell": {"a": 4.18, "c": 15.753}, "sites": [["Pd", "6c", 0, 0, 0.2174], ["Bi", "3a", 0, 0, 0], ["As", "3b", 0, 0, 0.5]], "relaxed_in": "r²SCAN", "starting_structure": "a calculated one from the Alexandria database"}, "ground_state": {"method": "r²SCAN", "program": "dft", "energy_above_hull_meV_per_atom": 124, "magnetic_order": "none"}, "notes_on_the_results": {"notes": ["In 10²¹ V/m², Vzz comes out as +0.25 (asymmetry 0.00) at Pd. That isn't given as a value, since it's what is left of large parts that cancel, on which our codes have disagreed.", "By Löwdin's projections, Bi's p orbital along the axis of Vzz holds 0.89 electrons, and the two across it 1.03 each on average. These counts move charge from anions to cations, so they compare only between sites with like neighbours, and to about 0.03 electron. In our tests an imbalance of under 0.2 electron followed the gradient poorly.", "At As, a coarser mesh of k-points may change the gradient by up to a quarter, or by 0.04 × 10²¹ V/m² where it is small.", "The remaining notes are on the crystal's structure and ground state.", "Another structure of this formula, one from Alexandria in space group P2_1/c, lies 98 meV per atom below the crystal."]}, "run_times": {"this_property": ["r²SCAN single point with electric field gradients (4 atoms, 15,680 k-points, 800 eV cutoff): 1.9 min on 16 vCPUs (Intel Xeon).", "r²SCAN single point with electric field gradients (4 atoms, 5,292 k-points, 800 eV cutoff): 1.9 min on 4 vCPUs (Intel Xeon).", "r²SCAN single point (4 atoms, 2,560 k-points): 30 s on 4 vCPUs (Intel Xeon).", "Together these used 40 vCPU-minutes."]}}